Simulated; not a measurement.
{"material": "amorphous Al₅₉Y₂₂Ta₁₉ oxide", "family": "amorphous high-κ oxides", "design": {"base": "Al", "second": "Ta", "second_percent": 19, "third": "Y", "third_percent": 22, "fourth": null, "fourth_percent": 0, "nitrogen": 0}, "nominal_atomic_percent": {"Al": 21.93, "O": 62.83, "Ta": 7.06, "Y": 8.18}, "method": "One cell of this glass, which learned potentials quenched from the melt and DFT then relaxed. One cell's values scatter about the glass's. Springs kept the hot anions from pairing. So fast a quench leaves more disorder than a real glass has, and the composition may really crystallise or unmix. VASP then calculated the cells in r²SCAN+rVV10 at one k-point, without spin. A cell counts as relaxed if no force is over 0.15 eV/Å. A learned potential proposes how the ions follow a strain or a field, and directions in which it slides are pinned. That can leave one cell's modulus a fifth too high. The moduli are Voigt's averages, an upper bound. Neighbours are counted within 1.32 times the cation's usual distance to its three nearest anions, and their means are over the cations. The mean bond length averages each kind of bond's median. The formation energy is from the elements' crystals and molecules, whose runs had their own cutoff and k-meshes, with no correction. The electrons' responses are plain r²SCAN's. The spectrum is of independent electrons on a finer mesh, with the empty bands raised by HSE06's shift. Tauc's line is fitted where α is 30,000 to 200,000 per cm, and no gap is given where it ends well below the cells' lowest transitions. The index is at 633 nm, from ε∞ in a finite field, with that spectrum's dispersion.", "check_against_measurements": {"summary": "Against measurements on dense films and bulk glasses of oxides and oxynitrides, this method's mean error, and its root-mean-square error in a change, were: density 1% low and 5% (45 cases); Young's modulus 18% low and 21% (29 cases); index 1% high and 3% (34 cases); dielectric constant κ 3% low and 37% (76 cases); Tauc gap 13% low and 23% (31 cases, and 1 with no value). Over amorphous materials of all sorts, they were 1% high and 2% for 50 bond lengths, and 1% high and 13% for 53 coordination numbers. No formation energy or thermal conductivity was compared.", "properties": {"density": {"bar": "met", "least_change_taken_as_resolved": "12%"}, "Young's modulus": {"bar": "missed, with an error in a change of 21% (23% among films), against a bar of 11% and 64% for predicting no change", "least_change_taken_as_resolved": "26%"}, "refractive index": {"bar": "missed, with an error in a change of 4.1% among films, against a bar of 3.5% and 19% for predicting no change", "least_change_taken_as_resolved": "7%"}, "dielectric constant κ": {"bar": "missed, with an error in a change of 37% (45% among films), against a bar of 15% and 90% for predicting no change", "least_change_taken_as_resolved": "57%"}, "Tauc gap": {"bar": "missed, with an error in a change of 23%, against a bar of 9% and 39% for predicting no change", "least_change_taken_as_resolved": "26%"}, "mean bond length": {"bar": "missed, with an error in a change of 2.7% among films, against a bar of 2% and 22% for predicting no change", "least_change_taken_as_resolved": "4%"}, "mean coordination number": {"bar": "missed, with an error in a change of 13% (15% among films), against a bar of 10% and 69% for predicting no change", "least_change_taken_as_resolved": "17%"}}}, "atoms_in_the_cell": {"Al": 23, "O": 64, "Ta": 7, "Y": 8}, "density_g_per_cm3": 4.713, "youngs_modulus_gpa": 130.223, "mean_coordination": 5.211, "mean_bond_length_angstrom": 1.978, "formation_energy_ev_per_atom": -3.29, "bulk_modulus_gpa": 100.314, "shear_modulus_gpa": 50.724, "failures": [], "structure_from_the_learned_potential": {"cubic_cell_side_angstrom": 10.865, "positions_angstrom": {"Al": [[0.316, 10.626, 3.067], [7.303, 3.082, 8.028], [9.755, 9.938, 5.867], [1.865, 7.567, 3.443], [3.128, 5.174, 2.504], [6.319, 5.473, 2.079], [9.513, 3.221, 10.529], [2.208, 9.872, 5.537], [9.254, 6.922, 7.509], [0.233, 1.367, 8.8], [0.167, 4.271, 7.069], [0.344, 4.583, 3.816], [5.167, 0.236, 0.012], [4.533, 6.307, 9.833], [9.392, 7.798, 10.406], [8.941, 5.112, 1.649], [1.886, 6.777, 8.469], [3.204, 0.908, 9.153], [7.447, 5.435, 9.576], [1.045, 5.353, 0.699], [7.712, 1.634, 5.535], [9.184, 2.502, 2.971], [6.949, 8.403, 6.303]], "O": [[8.117, 8.936, 10.063], [8.928, 6.501, 9.253], [9.847, 9.852, 4.083], [2.059, 6.5, 1.886], [6.002, 1.139, 5.651], [5.865, 7.12, 2.376], [9.698, 5.33, 6.838], [5.43, 1.966, 0.265], [6.765, 1.431, 8.264], [10.73, 5.067, 2.162], [5.197, 7.594, 6.247], [8.943, 3.253, 1.351], [9.398, 6.988, 1.183], [2.796, 2.282, 10.219], [3.601, 10.479, 0.573], [0.026, 4.248, 10.639], [2.568, 8.283, 4.963], [7.731, 5.018, 2.966], [6.318, 9.75, 7.342], [10.541, 1.416, 2.737], [7.371, 5.41, 0.545], [7.456, 6.694, 6.828], [7.881, 1.635, 3.755], [9.704, 3.721, 4.114], [2.186, 4.144, 3.628], [3.71, 6.206, 8.291], [8.85, 8.698, 6.864], [1.579, 5.372, 7.356], [6.786, 8.999, 4.659], [4.323, 4.524, 10.186], [8.147, 9.065, 2.149], [0.638, 9.844, 6.421], [3.564, 6.136, 3.993], [2.317, 8.561, 8.77], [8.293, 3.719, 9.377], [8.712, 0.404, 6.232], [4.702, 10.842, 9.196], [3.878, 4.582, 6.394], [1.651, 6.356, 10.178], [0.942, 3.903, 5.526], [10.148, 10.805, 8.38], [1.3, 10.774, 1.552], [4.245, 7.594, 0.072], [2.334, 4.126, 1.132], [1.844, 10.809, 4.044], [0.022, 8.755, 10.208], [6.296, 10.284, 0.964], [1.629, 0.243, 8.916], [3.857, 1.901, 7.803], [7.945, 3.127, 6.397], [10.357, 1.696, 10.343], [3.264, 1.847, 2.004], [3.639, 10.475, 6.379], [6.32, 4.562, 8.163], [0.168, 7.524, 7.859], [3.049, 8.764, 2.521], [0.957, 6.259, 4.452], [0.633, 2.875, 8.026], [4.747, 10.488, 3.417], [6.022, 5.153, 5.256], [4.785, 4.506, 1.996], [6.193, 6.707, 9.483], [9.076, 6.993, 4.271], [0.495, 8.542, 2.677]], "Ta": [[4.087, 3.157, 0.683], [5.14, 0.437, 7.135], [3.167, 10.766, 2.446], [2.405, 5.181, 5.325], [5.498, 5.83, 6.839], [9.501, 8.08, 2.904], [0.621, 9.312, 8.445]], "Y": [[8.203, 5.061, 5.142], [8.026, 10.461, 8.496], [4.775, 8.121, 4.068], [1.038, 2.132, 1.083], [3.013, 3.863, 8.404], [6.429, 8.162, 0.49], [6.93, 10.573, 3.155], [2.28, 8.368, 0.419]]}}, "structure_relaxed_by_dft": {"cubic_cell_side_angstrom": 10.847, "positions_angstrom": {"Al": [[0.312, 10.526, 3.081], [7.242, 3.069, 7.986], [9.707, 9.913, 5.849], [1.858, 7.539, 3.452], [3.097, 5.173, 2.451], [6.374, 5.442, 2.042], [9.436, 3.263, 10.521], [2.18, 9.824, 5.567], [9.247, 6.915, 7.462], [0.294, 1.422, 8.81], [0.194, 4.296, 7.034], [0.358, 4.491, 3.862], [5.151, 0.221, 0.022], [4.529, 6.304, 9.793], [9.403, 7.744, 10.392], [9.064, 5.064, 1.491], [1.892, 6.792, 8.433], [3.219, 0.926, 9.113], [7.437, 5.434, 9.517], [0.957, 5.391, 0.707], [7.689, 1.614, 5.525], [9.166, 2.462, 2.987], [6.931, 8.382, 6.304]], "O": [[8.142, 8.915, 10.068], [8.884, 6.523, 9.185], [9.772, 9.824, 4.079], [2.0, 6.502, 1.854], [5.99, 1.089, 5.619], [5.881, 7.082, 2.364], [9.692, 5.324, 6.792], [5.402, 1.957, 0.246], [6.723, 1.415, 8.234], [10.776, 4.934, 2.226], [5.179, 7.603, 6.233], [8.917, 3.137, 1.363], [9.471, 6.968, 1.203], [2.792, 2.276, 10.187], [3.603, 10.437, 0.606], [10.308, 4.747, 10.753], [2.526, 8.222, 5.01], [7.838, 5.028, 2.879], [6.305, 9.71, 7.351], [10.515, 1.344, 2.786], [7.377, 5.395, 0.491], [7.442, 6.681, 6.806], [7.852, 1.609, 3.755], [9.699, 3.634, 4.174], [2.219, 4.124, 3.613], [3.714, 6.225, 8.243], [8.835, 8.694, 6.877], [1.597, 5.412, 7.288], [6.801, 8.969, 4.659], [4.311, 4.526, 10.144], [8.121, 8.983, 2.141], [0.592, 9.851, 6.427], [3.523, 6.163, 3.923], [2.312, 8.568, 8.775], [8.238, 3.665, 9.323], [8.701, 0.411, 6.264], [4.69, 10.814, 9.188], [3.896, 4.578, 6.347], [1.659, 6.269, 10.115], [0.989, 3.875, 5.521], [10.131, 10.846, 8.501], [1.313, 10.725, 1.573], [4.24, 7.565, 0.08], [2.258, 4.112, 1.064], [1.846, 10.747, 4.058], [0.044, 8.718, 10.218], [6.309, 10.268, 0.955], [1.652, 0.26, 8.855], [3.878, 1.911, 7.768], [7.865, 3.127, 6.357], [10.533, 1.916, 10.362], [3.269, 1.833, 2.02], [3.604, 10.436, 6.391], [6.286, 4.565, 8.123], [0.175, 7.534, 7.835], [3.05, 8.721, 2.548], [0.928, 6.226, 4.43], [0.68, 2.954, 8.056], [4.776, 10.428, 3.415], [6.004, 5.197, 5.167], [4.766, 4.519, 1.957], [6.183, 6.71, 9.44], [9.061, 7.0, 4.354], [0.488, 8.554, 2.736]], "Ta": [[4.065, 3.156, 0.66], [5.132, 0.415, 7.116], [3.181, 10.726, 2.485], [2.418, 5.213, 5.291], [5.493, 5.831, 6.792], [9.472, 8.021, 2.931], [0.604, 9.325, 8.459]], "Y": [[8.188, 5.038, 5.078], [8.001, 10.44, 8.51], [4.795, 8.09, 4.047], [1.068, 2.065, 1.235], [3.037, 3.878, 8.355], [6.432, 8.134, 0.479], [6.96, 10.527, 3.141], [2.294, 8.361, 0.42]]}}, "run_times": ["melt and quench on the learned potential PET-MAD-S 1.6 (with VASP's single points, to correct its pressure), 6 runs (97 to 102 atoms): 5,419 to 6,479 s each on 4 vCPUs (AMD EPYC).", "r²SCAN+rVV10 relaxation in VASP, 6 runs (97 to 102 atoms): 218 to 726 s each on 16 vCPUs (AMD EPYC, Intel Xeon).", "r²SCAN response to a field in VASP, 4 runs (97 to 102 atoms): 1,010 to 2,643 s each on 16 vCPUs (AMD EPYC, Intel Xeon).", "r²SCAN+rVV10 force constants in VASP, 4 runs (97 to 102 atoms): 568 to 1,007 s each on 16 vCPUs (AMD EPYC).", "r²SCAN+rVV10 elastic constants in VASP, 6 runs (97 to 102 atoms): 800 to 1,006 s each on 16 vCPUs (AMD EPYC).", "HSE06 levels in VASP, 4 runs (97 to 102 atoms): 146 to 179 s each on 16 vCPUs (AMD EPYC, Intel Xeon).", "r²SCAN optical spectrum in VASP, 4 runs (97 to 102 atoms): 421 to 939 s each on 16 vCPUs (AMD EPYC, Intel Xeon)."]}